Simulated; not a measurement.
{"material": "ScSi on CdTe(110)", "family": "semiconductors under one contact", "design": {"semiconductor": "CdTe", "face": "(110)", "contact": "ScSi"}, "name": "ScSi on CdTe(110)", "semiconductor": "CdTe", "semiconductor_face": "(110)", "contact": "ScSi", "contact_structure": "CrB type", "contact_space_group": "Cmcm", "spin": "none, so any magnetic order is left out", "terminating_element": null, "segregated_element": null, "method": "Periodic cells of alternating semiconductor and contact, each with two interfaces and its own orientation of the contact, which takes the strain. The learned potential PET-MAD chose each cell's endings and arrangement. Our DFT code then relaxed all but the semiconductor's middle in r²SCAN (PAW, 480 eV). A barrier joins r²SCAN's Fermi level to the bulk's HSE06 band edges through the electrostatic potential in that middle, with spin–orbit coupling in the valence edge. It and the interface energy are means of the cell's two interfaces. The interface energy is against the bulk semiconductor and the strained contact, whose strain energy is the learned potential's, at the chemical potentials given, which are in the middle of any range that is left free, and against the pure element for any added atoms. That with no reservoir has each cell at the potentials that favour it least, of those that the two crystals allow. A relaxation has settled once its forces are under 0.12 eV/Å and the next step promises under 0.03 eV, or once they are under 0.35 eV/Å and two steps have gained under 0.03 eV.", "check_against_measurements": {"summary": "The calculated electron barriers were compared with 84 published values, for cleanly laid metals and a few silicides on 16 semiconductors, and their difference between two semiconductors under one contact was 0.42 eV off (root mean square), or 0.38 eV without two partly finished cases. Diamond, SiC, GaN and ZnO were then set aside, as their barriers had been 0.6 to 1.2 eV off in separate checks of changing the contact, and on the other eleven it was 0.30 eV off, against 0.58 eV for predicting none, with barriers that were 0.16 eV too low on average, and nearly 0.4 eV on ZnS, ZnTe and CdTe. The difference between two contacts on one III–V crystal was worse than predicting none, and so was that between two nitrides or other such compounds on Si or Ge. On Ge, counting a later comparison, six of the seven contacts that were calculated under 0.35 eV measure 0.49 to 0.60. The ordered alloys, InAs, GaSb, AlSb, AlP, BP, BAs, BeTe, CdSe, the polar faces of CdS, compound contacts on any of these but Si and Ge, hole barriers, interface energies and the effect of changing the face are unchecked.", "properties": {"electron barrier": {"bar": "missed, with an error in a change of 0.42 eV, against a bar of 0.40 and 1.50 for predicting no change, once two partly finished cases are counted", "least_change_taken_as_resolved": "0.45 eV"}}, "failed": {"a barrier's change between two contacts on one III–V crystal": "an error in a change of 0.22 eV, against a bar of 0.40 and 0.17 for predicting no change", "a barrier's change between two nitrides or other such compounds on Si or Ge": "an error in a change of 0.36 eV, against a bar of 0.40 and 0.26 for predicting no change"}}, "notes": ["every interface is clean and at 0 K; the search lets the outer 3 to 4 Å of each crystal mix, which for a reactive metal can take up most or all of the contact, as that may be only 11 Å thick", "the search is short and can miss the lowest arrangement, and the barriers have no image lowering or band bending", "the k-mesh is shifted to leave out the zone's centre, so states at a band's very edge aren't sampled; a negative barrier means that the Fermi level lies in the band, and its size is rough", "VASP supplied the band edges' small steps from the k-mesh to the true extrema, and the spin–orbit shift"], "caution": "Some of these results are doubtful; see the notes after them.", "electron_barrier_eV": 0.19, "hole_barrier_eV": 1.05, "hse06_band_gap_eV": 1.24, "interface_energy_J_per_m2": -0.03, "interface_energy_with_no_reservoir_J_per_m2": 1.19, "values_are": "means over the cells", "cells_without_a_result": 0, "barrier_standard_error_eV": 0.1, "barrier_standard_error_is": "from the 0.14 eV by which such a contact's cells usually scatter", "chemical_potentials_against_the_elements_eV": {"Cd": -0.57, "Te": -0.57, "Sc": -0.89, "Si": -0.89}, "cells": [{"contact_face": "(110)", "contact_strains_percent": [3.4, 0.4], "area_angstrom2": 60.9, "formula": "Cd22Sc26Si18Te26", "electron_barrier_eV": 0.22, "hole_barrier_eV": 1.02, "interface_energy_J_per_m2": 0.0, "rough_electron_barriers_at_the_semiconductors_upper_and_lower_faces_from_the_field_in_its_middle_eV": [0.32, 0.12], "k_mesh": [4, 4, 1], "largest_force_eV_per_angstrom": 0.072, "relaxation_settled": true, "thickest_mixed_layer_angstrom": 2.1, "contact_atoms": 44, "contact_atoms_over_3.6_angstrom_from_the_semiconductors": 30, "structure_from_the_learned_potential": {"lattice_angstrom": [[0.0, 6.561, 0.0], [-9.278, 0.0, 0.0], [2.306, -3.235, 41.124]], "species": ["Si", "Si", "Si", "Si", "Si", "Si", "Sc", "Sc", "Sc", "Sc", "Sc", "Sc", "Te", "Te", "Te", "Te", "Sc", "Cd", "Cd", "Cd", "Te", "Te", "Cd", "Te", "Te", "Cd", "Cd", "Te", "Te", "Cd", "Cd", "Te", "Te", "Cd", "Cd", "Te", "Te", "Cd", "Cd", "Te", "Te", "Cd", "Cd", "Te", "Te", "Cd", "Cd", "Te", "Te", "Cd", "Cd", "Te", "Cd", "Te", "Cd", "Sc", "Te", "Cd", "Cd", "Te", "Te", "Te", "Sc", "Sc", "Sc", "Sc", "Sc", "Sc", "Si", "Si", "Si", "Si", "Si", "Si", "Sc", "Sc", "Sc", "Sc", "Sc", "Sc", "Si", "Si", "Si", "Si", "Si", "Si", "Sc", "Sc", "Sc", "Sc", "Sc", "Sc"], "cartesian_positions_angstrom": [[-4.91, 6.255, -17.41], [-8.025, 3.973, -17.397], [-1.796, 1.844, -17.364], [-5.611, 3.968, -16.822], [-8.685, 1.707, -16.815], [-2.534, 6.108, -16.754], [-7.253, 6.154, -16.048], [-4.102, 1.882, -15.96], [-1.023, 3.99, -15.878], [-1.006, 0.695, -14.781], [-7.104, 2.778, -14.785], [-4.272, 5.307, -14.736], [-6.754, 6.372, -13.312], [-4.586, 2.945, -13.299], [-0.208, 3.006, -13.296], [-2.559, 6.16, -12.584], [-4.778, 1.003, -11.3], [-7.558, 4.774, -10.833], [-1.154, 4.292, -10.8], [-5.058, 5.393, -9.428], [-7.003, 2.065, -9.663], [-2.387, 1.991, -9.573], [-0.051, 0.178, -9.518], [-4.615, 4.726, -6.757], [0.01, 5.042, -7.031], [-2.215, 3.233, -6.979], [-7.034, 3.229, -6.982], [-2.32, 1.64, -4.639], [-6.959, 1.64, -4.639], [0.0, 0.0, -4.639], [-4.639, 0.0, -4.639], [0.0, 4.92, -2.32], [-4.639, 4.92, -2.32], [-6.959, 3.28, -2.32], [-2.32, 3.28, -2.32], [-6.959, 1.64, 0.0], [-2.32, 1.64, 0.0], [-4.639, 0.0, 0.0], [0.0, 0.0, 0.0], [-4.639, 4.92, 2.32], [0.0, 4.92, 2.32], [-2.32, 3.28, 2.32], [-6.959, 3.28, 2.32], [-2.32, 1.64, 4.639], [-6.959, 1.64, 4.639], [0.0, 0.0, 4.639], [-4.639, 0.0, 4.639], [0.055, 4.919, 7.006], [-4.714, 4.954, 6.995], [-6.933, 3.2, 6.986], [-2.35, 3.465, 6.784], [-2.417, 1.6, 8.945], [-9.283, 6.588, 9.287], [-6.891, 1.591, 9.349], [-4.65, 6.388, 9.446], [-2.318, 2.466, 11.577], [-3.96, 4.776, 11.738], [-6.939, 2.664, 12.015], [-0.484, -0.004, 12.045], [-7.066, 6.042, 13.407], [-0.732, 3.793, 13.435], [-4.064, 1.522, 13.487], [-5.495, 3.857, 14.372], [-2.49, 5.905, 14.389], [-8.531, 1.633, 14.521], [-2.433, 2.723, 15.591], [-8.585, 4.958, 15.636], [-5.56, 0.52, 15.677], [-4.039, 4.981, 16.438], [-0.966, 0.609, 16.433], [-7.087, 2.848, 16.466], [-1.658, 4.907, 17.096], [-4.732, 2.729, 17.121], [-7.851, 0.556, 17.144], [-3.248, 0.596, 18.084], [-0.158, 2.788, 18.07], [-6.335, 4.988, 18.1], [-0.198, 6.105, 19.126], [-6.358, 1.748, 19.138], [-3.273, 3.933, 19.134], [-7.964, 3.984, 20.122], [-4.864, 6.181, 20.132], [-1.776, 1.81, 20.127], [-5.578, 3.899, 20.716], [-2.476, 6.096, 20.711], [-8.672, 1.706, 20.698], [-4.085, 1.784, 21.716], [-0.97, 3.975, 21.718], [-7.18, 6.137, 21.695], [-0.992, 0.73, 22.753], [-7.222, 2.876, 22.753], [-4.087, 5.107, 22.744]]}, "structure_relaxed_in_r2scan": {"lattice_angstrom": [[0.0, 6.561, 0.0], [-9.278, 0.0, 0.0], [2.261, -3.184, 41.162]], "species": ["Si", "Si", "Si", "Si", "Si", "Si", "Sc", "Sc", "Sc", "Sc", "Sc", "Sc", "Te", "Te", "Te", "Te", "Sc", "Cd", "Cd", "Cd", "Te", "Te", "Cd", "Te", "Te", "Cd", "Cd", "Te", "Te", "Cd", "Cd", "Te", "Te", "Cd", "Cd", "Te", "Te", "Cd", "Cd", "Te", "Te", "Cd", "Cd", "Te", "Te", "Cd", "Cd", "Te", "Te", "Cd", "Cd", "Te", "Cd", "Te", "Cd", "Sc", "Te", "Cd", "Cd", "Te", "Te", "Te", "Sc", "Sc", "Sc", "Sc", "Sc", "Sc", "Si", "Si", "Si", "Si", "Si", "Si", "Sc", "Sc", "Sc", "Sc", "Sc", "Sc", "Si", "Si", "Si", "Si", "Si", "Si", "Sc", "Sc", "Sc", "Sc", "Sc", "Sc"], "cartesian_positions_angstrom": [[-4.902, 6.231, -17.411], [-7.999, 3.979, -17.397], [-1.817, 1.831, -17.346], [-5.604, 3.946, -16.822], [-8.684, 1.725, -16.81], [-2.519, 6.108, -16.736], [-7.226, 6.166, -16.083], [-4.119, 1.836, -15.921], [-0.992, 3.969, -15.909], [-0.998, 0.717, -14.791], [-7.11, 2.808, -14.796], [-4.278, 5.31, -14.761], [-6.734, 6.479, -13.38], [-4.587, 2.984, -13.285], [-0.23, 3.063, -13.297], [-2.585, 6.201, -12.599], [-4.787, 1.013, -11.319], [-7.504, 4.79, -10.797], [-1.145, 4.306, -10.798], [-5.098, 5.436, -9.397], [-7.021, 2.004, -9.637], [-2.402, 1.979, -9.57], [-0.063, 0.159, -9.561], [-4.614, 4.725, -6.757], [0.009, 5.034, -7.021], [-2.209, 3.231, -6.993], [-7.038, 3.237, -6.989], [-2.32, 1.64, -4.639], [-6.959, 1.64, -4.639], [0.0, 0.0, -4.639], [-4.639, 0.0, -4.639], [0.0, 4.92, -2.32], [-4.639, 4.92, -2.32], [-6.959, 3.28, -2.32], [-2.32, 3.28, -2.32], [-6.959, 1.64, 0.0], [-2.32, 1.64, 0.0], [-4.639, 0.0, 0.0], [0.0, 0.0, 0.0], [-4.639, 4.92, 2.32], [0.0, 4.92, 2.32], [-2.32, 3.28, 2.32], [-6.959, 3.28, 2.32], [-2.32, 1.64, 4.639], [-6.959, 1.64, 4.639], [0.0, 0.0, 4.639], [-4.639, 0.0, 4.639], [0.059, 4.912, 6.977], [-4.703, 4.957, 6.97], [-6.932, 3.205, 7.0], [-2.348, 3.46, 6.819], [-2.336, 1.577, 8.926], [-9.232, 6.443, 9.373], [-6.878, 1.591, 9.322], [-4.606, 6.442, 9.409], [-2.32, 2.493, 11.569], [-3.952, 4.789, 11.69], [-6.924, 2.653, 12.008], [-0.501, -0.052, 12.051], [-7.058, 6.011, 13.388], [-0.73, 3.786, 13.434], [-4.044, 1.515, 13.482], [-5.491, 3.826, 14.389], [-2.444, 5.92, 14.43], [-8.552, 1.593, 14.514], [-2.429, 2.725, 15.585], [-8.596, 4.967, 15.626], [-5.574, 0.536, 15.652], [-4.045, 4.978, 16.429], [-0.959, 0.614, 16.46], [-7.117, 2.828, 16.464], [-1.644, 4.892, 17.095], [-4.725, 2.708, 17.104], [-7.837, 0.546, 17.136], [-3.235, 0.569, 18.092], [-0.14, 2.764, 18.102], [-6.325, 4.957, 18.108], [-0.205, 6.139, 19.136], [-6.382, 1.772, 19.144], [-3.296, 3.955, 19.134], [-7.983, 4.011, 20.142], [-4.895, 6.198, 20.139], [-1.801, 1.826, 20.138], [-5.58, 3.908, 20.736], [-2.483, 6.094, 20.733], [-8.671, 1.717, 20.739], [-4.084, 1.786, 21.739], [-0.978, 3.974, 21.747], [-7.194, 6.143, 21.738], [-1.041, 0.786, 22.783], [-7.254, 2.947, 22.786], [-4.138, 5.156, 22.763]]}}, {"contact_face": "(010)", "contact_strains_percent": [3.4, 0.7], "area_angstrom2": 91.3, "formula": "Cd36Sc37Si24Te40", "electron_barrier_eV": 0.16, "hole_barrier_eV": 1.08, "interface_energy_J_per_m2": -0.07, "rough_electron_barriers_at_the_semiconductors_upper_and_lower_faces_from_the_field_in_its_middle_eV": [0.27, 0.05], "k_mesh": [4, 2, 1], "largest_force_eV_per_angstrom": 0.075, "relaxation_settled": true, "thickest_mixed_layer_angstrom": 2.3, "contact_atoms": 61, "contact_atoms_over_3.6_angstrom_from_the_semiconductors": 36, "structure_from_the_learned_potential": {"lattice_angstrom": [[4.639, 6.561, 0.0], [-9.278, 6.561, 0.0], [2.835, -2.455, 41.875]], "species": ["Si", "Si", "Si", "Si", "Si", "Si", "Sc", "Sc", "Sc", "Sc", "Sc", "Sc", "Sc", "Sc", "Sc", "Sc", "Sc", "Sc", "Te", "Te", "Te", "Te", "Te", "Cd", "Cd", "Cd", "Sc", "Te", "Cd", "Cd", "Te", "Cd", "Te", "Cd", "Te", "Cd", "Te", "Te", "Te", "Cd", "Cd", "Cd", "Te", "Te", "Te", "Cd", "Cd", "Cd", "Te", "Te", "Te", "Cd", "Cd", "Cd", "Te", "Te", "Te", "Cd", "Cd", "Cd", "Te", "Te", "Te", "Cd", "Cd", "Cd", "Te", "Te", "Te", "Cd", "Cd", "Cd", "Te", "Te", "Te", "Cd", "Cd", "Cd", "Cd", "Te", "Cd", "Te", "Cd", "Te", "Cd", "Cd", "Cd", "Te", "Te", "Cd", "Te", "Te", "Te", "Te", "Te", "Sc", "Sc", "Sc", "Sc", "Sc", "Sc", "Sc", "Sc", "Sc", "Sc", "Sc", "Sc", "Si", "Si", "Si", "Si", "Si", "Si", "Si", "Si", "Si", "Si", "Si", "Si", "Sc", "Sc", "Sc", "Sc", "Sc", "Sc", "Sc", "Sc", "Sc", "Sc", "Sc", "Sc", "Si", "Si", "Si", "Si", "Si", "Si"], "cartesian_positions_angstrom": [[-5.263, 6.721, -17.618], [-2.947, 9.997, -17.617], [-2.162, 4.531, -17.608], [0.919, 2.345, -17.595], [0.15, 7.811, -17.574], [3.244, 5.631, -17.574], [-2.554, 7.261, -17.04], [-7.966, 6.167, -17.039], [-5.655, 9.456, -17.032], [-1.791, 1.803, -17.013], [0.543, 5.078, -17.002], [-4.872, 3.984, -16.954], [-2.997, 9.938, -14.956], [-2.113, 4.612, -14.944], [-5.23, 6.732, -14.939], [0.94, 2.338, -14.917], [3.274, 5.632, -14.864], [0.092, 7.768, -14.859], [-7.881, 6.136, -14.079], [-2.612, 7.244, -14.041], [-1.801, 1.889, -14.016], [-5.665, 9.414, -14.018], [0.564, 5.074, -13.929], [-4.9, 3.966, -13.87], [-5.087, 11.573, -11.82], [-0.59, 8.301, -11.807], [1.93, 6.864, -11.787], [-4.478, 4.806, -11.216], [-2.608, 10.83, -10.75], [1.543, 4.203, -10.622], [-2.073, 1.669, -9.42], [0.141, 6.416, -9.403], [-7.016, 8.288, -9.373], [-4.485, 12.904, -9.331], [-2.207, 8.257, -9.255], [-4.606, 6.815, -9.218], [-4.616, 4.984, -7.004], [-4.656, 11.433, -6.94], [-0.025, 4.935, -6.972], [-2.271, 9.901, -6.873], [-7.01, 9.802, -6.946], [-2.334, 3.284, -6.95], [-2.32, 8.201, -4.639], [-6.959, 8.201, -4.639], [-2.32, 1.64, -4.639], [-4.639, 6.561, -4.639], [-9.278, 6.561, -4.639], [0.0, 6.561, -4.639], [-4.639, 4.92, -2.32], [-4.639, 11.481, -2.32], [0.0, 4.92, -2.32], [-2.32, 9.841, -2.32], [-6.959, 9.841, -2.32], [-2.32, 3.28, -2.32], [-2.32, 8.201, 0.0], [-6.959, 8.201, 0.0], [-2.32, 1.64, 0.0], [-4.639, 6.561, 0.0], [-9.278, 6.561, 0.0], [0.0, 6.561, 0.0], [-4.639, 4.92, 2.32], [-4.639, 11.481, 2.32], [0.0, 4.92, 2.32], [-2.32, 9.841, 2.32], [-6.959, 9.841, 2.32], [-2.32, 3.28, 2.32], [-2.32, 8.201, 4.639], [-6.959, 8.201, 4.639], [-2.32, 1.64, 4.639], [-4.639, 6.561, 4.639], [-9.278, 6.561, 4.639], [0.0, 6.561, 4.639], [-4.632, 4.923, 6.968], [-4.578, 11.431, 6.905], [-0.085, 4.945, 7.015], [-2.258, 9.718, 7.04], [-7.001, 9.975, 6.845], [-2.368, 3.217, 6.979], [-9.139, 6.646, 9.018], [-6.704, 8.231, 9.043], [-0.086, 6.579, 9.345], [2.278, 8.166, 9.356], [-4.42, 6.372, 9.478], [-2.288, 8.356, 9.578], [-6.058, 4.35, 10.9], [-3.24, 3.875, 10.946], [0.947, 2.198, 11.238], [-0.405, 4.674, 11.645], [-3.735, 12.339, 11.693], [-2.494, 4.228, 13.794], [-0.13, 7.61, 14.175], [-5.415, 6.446, 14.191], [-3.195, 9.687, 14.251], [2.93, 5.327, 14.279], [0.585, 2.124, 14.33], [-8.214, 5.896, 14.926], [0.219, 4.904, 15.001], [-5.107, 3.724, 15.075], [-5.909, 9.165, 15.108], [-2.114, 1.479, 15.128], [-2.766, 7.017, 15.159], [-2.427, 4.272, 17.139], [-5.502, 6.447, 17.193], [-0.113, 7.556, 17.205], [-3.199, 9.733, 17.224], [2.974, 5.356, 17.228], [0.652, 2.088, 17.242], [-8.224, 5.91, 17.715], [0.27, 4.824, 17.743], [-5.13, 3.724, 17.765], [-5.906, 9.184, 17.78], [-2.048, 1.534, 17.787], [-2.812, 7.009, 17.806], [-3.59, 2.633, 19.347], [-1.262, 5.902, 19.345], [-6.68, 4.821, 19.333], [-4.362, 8.093, 19.362], [-0.489, 0.434, 19.346], [1.816, 3.726, 19.35], [-1.654, 8.645, 19.95], [-3.971, 5.357, 19.94], [-4.746, 10.828, 19.951], [-7.068, 7.544, 19.945], [1.438, 6.455, 19.95], [-0.89, 3.174, 19.939], [-3.585, 2.621, 22.105], [-1.265, 5.906, 22.098], [-6.687, 4.817, 22.1], [-4.364, 8.1, 22.115], [-0.494, 0.438, 22.112], [1.828, 3.721, 22.106], [-1.658, 8.645, 22.699], [-3.974, 5.363, 22.694], [-4.749, 10.831, 22.715], [-7.066, 7.55, 22.701], [1.448, 6.454, 22.706], [-0.881, 3.169, 22.696]]}, "structure_relaxed_in_r2scan": {"lattice_angstrom": [[4.639, 6.561, 0.0], [-9.278, 6.561, 0.0], [2.822, -2.434, 41.864]], "species": ["Si", "Si", "Si", "Si", "Si", "Si", "Sc", "Sc", "Sc", "Sc", "Sc", "Sc", "Sc", "Sc", "Sc", "Sc", "Sc", "Sc", "Te", "Te", "Te", "Te", "Te", "Cd", "Cd", "Cd", "Sc", "Te", "Cd", "Cd", "Te", "Cd", "Te", "Cd", "Te", "Cd", "Te", "Te", "Te", "Cd", "Cd", "Cd", "Te", "Te", "Te", "Cd", "Cd", "Cd", "Te", "Te", "Te", "Cd", "Cd", "Cd", "Te", "Te", "Te", "Cd", "Cd", "Cd", "Te", "Te", "Te", "Cd", "Cd", "Cd", "Te", "Te", "Te", "Cd", "Cd", "Cd", "Te", "Te", "Te", "Cd", "Cd", "Cd", "Cd", "Te", "Cd", "Te", "Cd", "Te", "Cd", "Cd", "Cd", "Te", "Te", "Cd", "Te", "Te", "Te", "Te", "Te", "Sc", "Sc", "Sc", "Sc", "Sc", "Sc", "Sc", "Sc", "Sc", "Sc", "Sc", "Sc", "Si", "Si", "Si", "Si", "Si", "Si", "Si", "Si", "Si", "Si", "Si", "Si", "Sc", "Sc", "Sc", "Sc", "Sc", "Sc", "Sc", "Sc", "Sc", "Sc", "Sc", "Sc", "Si", "Si", "Si", "Si", "Si", "Si"], "cartesian_positions_angstrom": [[-5.248, 6.694, -17.598], [-2.924, 9.987, -17.586], [-2.153, 4.509, -17.588], [0.943, 2.328, -17.578], [0.171, 7.799, -17.547], [3.262, 5.613, -17.55], [-2.54, 7.241, -17.043], [-7.956, 6.159, -17.032], [-5.628, 9.432, -17.032], [-1.757, 1.778, -17.015], [0.552, 5.064, -17.01], [-4.85, 3.972, -16.953], [-2.959, 9.894, -14.917], [-2.128, 4.565, -14.938], [-5.226, 6.688, -14.92], [0.954, 2.294, -14.913], [3.281, 5.609, -14.871], [0.077, 7.762, -14.835], [-7.877, 6.102, -14.053], [-2.61, 7.19, -14.052], [-1.8, 1.842, -14.032], [-5.644, 9.388, -14.008], [0.571, 5.038, -13.951], [-4.919, 3.92, -13.83], [-5.11, 11.537, -11.848], [-0.607, 8.325, -11.809], [1.922, 6.875, -11.78], [-4.469, 4.907, -11.241], [-2.59, 10.916, -10.739], [1.581, 4.206, -10.598], [-2.036, 1.684, -9.439], [0.038, 6.404, -9.512], [-7.04, 8.274, -9.343], [-4.511, 12.869, -9.367], [-2.231, 8.34, -9.236], [-4.6, 6.87, -9.218], [-4.594, 4.998, -7.004], [-4.679, 11.442, -6.92], [-0.036, 4.968, -6.988], [-2.275, 9.944, -6.861], [-7.041, 9.816, -6.947], [-2.315, 3.267, -6.978], [-2.32, 8.201, -4.639], [-6.959, 8.201, -4.639], [-2.32, 1.64, -4.639], [-4.639, 6.561, -4.639], [-9.278, 6.561, -4.639], [0.0, 6.561, -4.639], [-4.639, 4.92, -2.32], [-4.639, 11.481, -2.32], [0.0, 4.92, -2.32], [-2.32, 9.841, -2.32], [-6.959, 9.841, -2.32], [-2.32, 3.28, -2.32], [-2.32, 8.201, 0.0], [-6.959, 8.201, 0.0], [-2.32, 1.64, 0.0], [-4.639, 6.561, 0.0], [-9.278, 6.561, 0.0], [0.0, 6.561, 0.0], [-4.639, 4.92, 2.32], [-4.639, 11.481, 2.32], [0.0, 4.92, 2.32], [-2.32, 9.841, 2.32], [-6.959, 9.841, 2.32], [-2.32, 3.28, 2.32], [-2.32, 8.201, 4.639], [-6.959, 8.201, 4.639], [-2.32, 1.64, 4.639], [-4.639, 6.561, 4.639], [-9.278, 6.561, 4.639], [0.0, 6.561, 4.639], [-4.63, 4.913, 6.933], [-4.574, 11.407, 6.862], [-0.088, 4.952, 7.008], [-2.24, 9.696, 7.079], [-7.016, 9.973, 6.86], [-2.368, 3.209, 7.009], [-9.137, 6.64, 8.958], [-6.742, 8.28, 9.066], [-0.097, 6.55, 9.386], [2.28, 8.157, 9.367], [-4.402, 6.438, 9.396], [-2.271, 8.367, 9.604], [-6.008, 4.632, 10.892], [-3.36, 3.649, 11.242], [0.769, 2.115, 11.218], [-0.364, 4.676, 11.67], [-3.861, 12.285, 11.626], [-2.466, 4.227, 13.833], [-0.144, 7.561, 14.214], [-5.417, 6.439, 14.174], [-3.191, 9.697, 14.244], [2.958, 5.322, 14.296], [0.592, 2.099, 14.323], [-8.196, 5.889, 14.957], [0.25, 4.872, 15.004], [-5.101, 3.699, 15.041], [-5.914, 9.154, 15.101], [-2.115, 1.46, 15.091], [-2.786, 7.032, 15.155], [-2.421, 4.282, 17.136], [-5.509, 6.454, 17.206], [-0.108, 7.552, 17.221], [-3.188, 9.728, 17.229], [2.984, 5.353, 17.246], [0.679, 2.072, 17.254], [-8.215, 5.906, 17.704], [0.275, 4.808, 17.731], [-5.123, 3.732, 17.742], [-5.901, 9.178, 17.766], [-2.03, 1.534, 17.765], [-2.812, 6.997, 17.794], [-3.584, 2.632, 19.352], [-1.253, 5.901, 19.364], [-6.675, 4.813, 19.349], [-4.355, 8.096, 19.381], [-0.487, 0.434, 19.362], [1.828, 3.722, 19.368], [-1.652, 8.648, 19.931], [-3.966, 5.358, 19.922], [-4.742, 10.828, 19.935], [-7.058, 7.543, 19.93], [1.451, 6.452, 19.929], [-0.881, 3.171, 19.919], [-3.578, 2.622, 22.116], [-1.257, 5.906, 22.113], [-6.684, 4.816, 22.115], [-4.359, 8.104, 22.131], [-0.487, 0.436, 22.132], [1.836, 3.721, 22.13], [-1.65, 8.641, 22.681], [-3.968, 5.364, 22.678], [-4.745, 10.831, 22.705], [-7.058, 7.549, 22.686], [1.452, 6.454, 22.694], [-0.877, 3.17, 22.675]]}}], "notes_on_the_results": {"notes": ["in cells 1 and 2 the two interfaces together are rich in the semiconductor's anions, as the search could choose among a face's endings and add atoms; a real contact with fewer to draw on could have another barrier", "at electron barriers under 0.12 eV the Fermi level is inside r²SCAN's own conduction band, whose electrons may hold the barrier up", "in all of its cells the two crystals have mixed, so the interface isn't abrupt: the barrier there is that of the mixed layer found, and not of the contact's own crystal and face, and the interface energy includes the heat of that reaction, as far as this thin cell and short search let it go", "the search could add or remove atoms at the chemical potentials given, as if from a reservoir, and the interface energy includes what that gained; had the two crystals been their only source, with pure elements left over, the same cells would give 1.19 J/m², or less if those elements reacted in turn", "the calculated gap is 0.2 to 0.4 eV narrower than the measured one"]}, "run_times": ["structure search with the learned potential PET-MAD, 3 runs (92 to 137 atoms): 542 to 1,086 s each on 16 vCPUs (AMD EPYC).", "r²SCAN relaxation in our DFT code, 2 runs (92 to 137 atoms): 95 to 328 s each on 16 vCPUs (AMD EPYC, Intel Xeon).", "r²SCAN single point in our DFT code (92 atoms): 524 s on 16 vCPUs (AMD EPYC).", "r²SCAN single point in our DFT code (137 atoms): 227 s on 16 vCPUs (AMD EPYC)."]}